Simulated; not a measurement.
{"formula": "K2FeO3", "space_group": "C2/c", "property": "magnetocrystalline anisotropy and orbital moments", "method": {"name": "r²SCAN with spin–orbit coupling, in the projected form, by second variation", "program": "dft", "known_error": "Our tests hardly cover such a crystal, and so don't give its error. r²SCAN has no unique form for spins that can tilt. On 60 random magnets with small cells, in the DFT code but with older PAW data and coarser k-meshes, the spin–orbit part in its multicollinear form, which we trust less, differed from the projected form's by a median of 21%, and had the other sign for 6. In the projected form, second variation came within 10% of self-consistent runs for 56 of the 58 of those that had both."}, "notes": ["None of the insulators with first-row d³ or high-spin d⁵ ions that we set against measurement had a measured anisotropy over 0.3 meV per magnetic atom. Where the calculated one was larger, PBE and r²SCAN have differed by as much as a factor of two or three.", "The anisotropy is for 0 K, and includes the dipolar energy. We haven't tested the orbital moments against measurements.", "An element's sites are numbered as they come in the structure.", "The remaining notes are on the crystal's structure and ground state.", "In our tests on oxides, the gap in r²SCAN with a U missed measured ones by 0.5 eV on average, and was about as often too wide as too narrow.", "r²SCAN+U can choose the wrong magnetic order, or give one to a crystal that really has none."], "caution": "Some of these results are doubtful; see the notes after them.", "values": {"anisotropy_constant_MJ_per_m3": 0.53, "anisotropy_energy_meV_per_magnetic_atom": 0.3, "easy_axis": "[0.60 0 1]", "hard_axis": "[−0.47 0 1]", "direction_is_clear_of_the_known_error": null, "orbital_moments_μB": {"spins along [0.60 0 1]": {"Fe": 0.003, "O1": 0.007, "O2": -0.003}, "spins along b": {"Fe": 0.004, "O1": -0.001, "O2": -0.002}}}, "structure": {"cell": {"a": 9.822, "b": 7.094, "c": 5.26, "beta": 91.3}, "sites": [["K", "8f", 0.1584, 0.1456, 0.2296], ["Fe", "4e", 0, 0.5808, 0.25], ["O", "4e", 0, 0.8331, 0.25], ["O", "8f", 0.1234, 0.4611, 0.4966]], "relaxed_in": "r²SCAN+U (U = 2.5 eV on Fe)", "starting_structure": "a calculated one from the Alexandria database"}, "ground_state": {"method": "r²SCAN+U", "program": "dft", "energy_above_hull_meV_per_atom": 13, "magnetic_order": "antiferromagnetic"}, "notes_on_the_results": {"notes": ["In the calculated order, spins are opposed in all of the Fe–Fe pairs at 2.87 Å. The real crystal's pattern can be another.", "These values may be far off, even in sign, since it is an insulator whose Fe has 4 of one spin's d orbitals, and none of the other's, over 80% full.", "Spin–orbit coupling is added to the collinear state by second variation. In r²SCAN the spin moments within atomic spheres are Fe ±2.89, O1 ±0.28, O2 ±0.05 μB. This calculation leaves out the U, so its moments and gap differ from the ground state's. Without spin–orbit coupling, and on a rough k-mesh, the gap is about 1.2 eV.", "The easiest direction comes out as [0.60 0 1]. Spins along b cost 0.303 meV per magnetic atom more, and along [−0.47 0 1], the hardest, 0.658. The barrier between the first two is K = 0.53 MJ/m³. In our tests on insulators semilocal functionals have missed by as much as this K, so which direction is easiest is in some doubt.", "In meV per magnetic atom, the energy along b less that along [0.60 0 1] is made of +0.332 from spin–orbit coupling in second variation and −0.029 from the dipolar fields between the atoms (without a sample's shape). Half the change in each element's spin–orbit energy is K −0.001, Fe +0.298, O +0.033. That splits what two elements cause together equally between them, and would add up to the first part if second order were exact.", "Orbital moments are means over a site's atoms, projected on orthogonalised (Löwdin) atomic orbitals, in second variation, and positive where parallel to the atom's spin.", "The dipolar part is summed over the spin density of the run without spin–orbit coupling. It leaves out each atom's field on itself, taking an atom to be all the points that lie nearest to it. With touching spheres as the atoms, it would be −0.023 meV per magnetic atom, in place of −0.029.", "In its projected form, r²SCAN sees the spin density only along the direction that is being tested, so a tilt of the spins away from that direction has no exchange field.", "The finest k-mesh has 400 points, with a smearing of 0.05 eV. The directions are compared by their free energies at that smearing. The PAW data and the cutoff, of 594 eV, are the defaults of the DFT code."]}, "run_times": {"this_property": ["r²SCAN single point (12 atoms, 50 k-points, spin-polarised): 24 s on 4 vCPUs (Intel Xeon).", "NumPy and SciPy, dipolar sum over the spin density: 9 s on 4 vCPUs (Intel Xeon).", "r²SCAN single point with force-theorem magnetic anisotropy, continued from the converged state, 2 runs (12 atoms, 50 k-points, spin-polarised): 50 s and 3.0 min (400-point k-mesh for the non-self-consistent bands) on 4 vCPUs (Intel Xeon).", "Together these used 18 vCPU-minutes."]}}